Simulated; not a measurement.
{"series": "A metal's adatom takes a ligand from the terrace and desorbs (the metal and its face: W on W(110); the element that it takes: I; its other ligands, which are O atoms: 0; the atoms of that element on the cell's terrace: 1)", "what_changes": "the atoms of that element that it already has", "about": "These values are gathered from the members' own records, and the series may have further members that aren't given here. A pair of members is compared in the methods that have both. The methods disagree on it if two put it in opposite orders, each by more than any stated margin, and it's otherwise too close to tell if one is within that margin. Signs are counted likewise. A percentage is null where the mean size is within the margin. Agreement between methods doesn't show that they're right.", "quantities": [{"quantity": "the reaction energy of the ligand's uptake, to the lowest adsorbed product found, in eV", "methods_and_checks": ["Plane-wave PAW DFT on slabs in the DFT code, with no zero-point terms. A learned potential proposed the structures, r²SCAN+rVV10 converged them, and any other method is a single point on those. This sort of step hasn't been checked against measurements. In a related check of 14 measured bonds of H, O, Cl and I atoms to metals, r²SCAN+rVV10 overbound by a mean 12% (28% in the four with a halogen), where RPBE erred by 5%. RPBE has no dispersion term, so can put a state that dispersion binds, as it does a large adsorbed molecule, far too high. The methods' agreement is therefore also counted without it."], "members": [{"member": "0", "note": "Its own record lists a doubt.", "r²SCAN+rVV10": 0.44, "rev-vdW-DF2": 0.4}, {"member": "2", "note": "Its own record lists a doubt. One of its adsorbed product's ligands still sits in a hollow of the terrace.", "r²SCAN+rVV10": 0.66, "rev-vdW-DF2": 0.6, "RPBE": 0.58}, {"member": "3", "note": "Its own record lists a doubt. One of its adsorbed product's ligands still sits in a hollow of the terrace.", "r²SCAN+rVV10": 0.35, "rev-vdW-DF2": 0.29, "RPBE": 0.6}]}, {"quantity": "the desorption energy of the lowest adsorbed product found, in eV", "methods_and_checks": ["Plane-wave PAW DFT on slabs in the DFT code, with no zero-point terms. A learned potential proposed the structures, r²SCAN+rVV10 converged them, and any other method is a single point on those. This sort of step hasn't been checked against measurements. In a related check of 14 measured bonds of H, O, Cl and I atoms to metals, r²SCAN+rVV10 overbound by a mean 12% (28% in the four with a halogen), where RPBE erred by 5%. RPBE has no dispersion term, so can put a state that dispersion binds, as it does a large adsorbed molecule, far too high. The methods' agreement is therefore also counted without it."], "members": [{"member": "0", "note": "Its own record lists a doubt.", "r²SCAN+rVV10": 7.21, "rev-vdW-DF2": 7.45, "RPBE": 6.11}, {"member": "2", "note": "Its own record lists a doubt. One of its adsorbed product's ligands still sits in a hollow of the terrace.", "r²SCAN+rVV10": 7.25, "rev-vdW-DF2": 6.96, "RPBE": 4.78}, {"member": "3", "note": "Its own record lists a doubt. One of its adsorbed product's ligands still sits in a hollow of the terrace.", "r²SCAN+rVV10": 7.66, "rev-vdW-DF2": 7.18, "RPBE": 4.7}], "agreement": {"margin": 0.03, "all methods but RPBE": {"on_each_member's_sign": {"agree": 3, "disagree": 0}, "on_each_pair's_order": {"agree": 1, "disagree": 2}}, "all methods": {"on_each_member's_sign": {"agree": 3, "disagree": 0}, "on_each_pair's_order": {"agree": 0, "disagree": 3}}, "rev-vdW-DF2 against r²SCAN+rVV10": {"on_each_member's_sign": {"agree": 3, "disagree": 0}, "on_each_pair's_order": {"agree": 1, "disagree": 2}, "mean_difference": -0.177, "mean_absolute_difference_as_percent_of_the_mean_size": 4.6, "mean_absolute_difference_in_changes_between_members_as_percent_of_their_mean_size": 160.0}, "RPBE against r²SCAN+rVV10": {"on_each_member's_sign": {"agree": 3, "disagree": 0}, "on_each_pair's_order": {"agree": 0, "disagree": 3}, "mean_difference": -2.18, "mean_absolute_difference_as_percent_of_the_mean_size": 29.5, "mean_absolute_difference_in_changes_between_members_as_percent_of_their_mean_size": 413.3}}}, {"quantity": "the reaction energy, to the product in the gas, in eV", "methods_and_checks": ["Plane-wave PAW DFT on slabs in the DFT code, with no zero-point terms. A learned potential proposed the structures, r²SCAN+rVV10 converged them, and any other method is a single point on those. This sort of step hasn't been checked against measurements. In a related check of 14 measured bonds of H, O, Cl and I atoms to metals, r²SCAN+rVV10 overbound by a mean 12% (28% in the four with a halogen), where RPBE erred by 5%. RPBE has no dispersion term, so can put a state that dispersion binds, as it does a large adsorbed molecule, far too high. The methods' agreement is therefore also counted without it."], "members": [{"member": "0", "note": "Its own record lists a doubt.", "r²SCAN+rVV10": 7.65, "rev-vdW-DF2": 7.84, "RPBE": 6.42}, {"member": "2", "note": "Its own record lists a doubt. One of its adsorbed product's ligands still sits in a hollow of the terrace.", "r²SCAN+rVV10": 7.91, "rev-vdW-DF2": 7.55, "RPBE": 5.37}, {"member": "3", "note": "Its own record lists a doubt. One of its adsorbed product's ligands still sits in a hollow of the terrace.", "r²SCAN+rVV10": 8.01, "rev-vdW-DF2": 7.47, "RPBE": 5.3}], "agreement": {"margin": 0.03, "all methods but RPBE": {"on_each_member's_sign": {"agree": 3, "disagree": 0}, "on_each_pair's_order": {"agree": 0, "disagree": 3}}, "all methods": {"on_each_member's_sign": {"agree": 3, "disagree": 0}, "on_each_pair's_order": {"agree": 0, "disagree": 3}}, "rev-vdW-DF2 against r²SCAN+rVV10": {"on_each_member's_sign": {"agree": 3, "disagree": 0}, "on_each_pair's_order": {"agree": 0, "disagree": 3}, "mean_difference": -0.237, "mean_absolute_difference_as_percent_of_the_mean_size": 4.6, "mean_absolute_difference_in_changes_between_members_as_percent_of_their_mean_size": 202.8}, "RPBE against r²SCAN+rVV10": {"on_each_member's_sign": {"agree": 3, "disagree": 0}, "on_each_pair's_order": {"agree": 0, "disagree": 3}, "mean_difference": -2.16, "mean_absolute_difference_as_percent_of_the_mean_size": 27.5, "mean_absolute_difference_in_changes_between_members_as_percent_of_their_mean_size": 411.1}}}]}